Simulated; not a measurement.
{"formula": "Na3Zn2SbO6", "space_group": "C2/m", "property": "spin–orbit splittings at the band edges", "method": {"name": "r²SCAN with spin–orbit coupling", "program": "dft", "known_error": "In our tests on 11 semiconductors with no atom heavier than tellurium, r²SCAN's split-off energies were typically 5% under the measured ones (in Carrier and Wei, arXiv:cond-mat/0403409), while its gaps are usually too narrow, and its spin splittings have had only one test against measurement (Sakano et al., arXiv:1205.3005)."}, "notes": ["The bands, and so the gap, were made self-consistent with spin–orbit coupling, with no atom moved.", "The crystal has an inversion, which with time reversal keeps every level twofold, so no band's spins are split.", "Coordinates of k are in the reciprocal axes of the conventional cell.", "The remaining notes are on the crystal's structure and ground state.", "The gap in r²SCAN is typically 20 to 30% too narrow, by our tests."], "structure": {"cell": {"a": 5.364, "b": 9.272, "c": 5.64, "beta": 108.56}, "sites": [["Na", "2a", 0, 0, 0], ["Na", "4g", 0, 0.3257, 0], ["Zn", "4h", 0, 0.166, 0.5], ["Sb", "2d", 0, 0.5, 0.5], ["O", "4i", 0.2559, 0, 0.706], ["O", "8j", 0.2255, 0.343, 0.7072]], "relaxed_in": "r²SCAN", "starting_structure": "a calculated one, made by putting other elements into a structure from the Materials Project or the Crystallography Open Database and relaxing it with the learned potential PET-OMat"}, "values": {"r²SCAN_gap_without_the_coupling_eV": 2.84, "r²SCAN_gap_with_the_coupling_eV": 2.85, "valence_top_at": "near k = (0.33, 1, −0.25)", "conduction_bottom_at": "Γ", "valence_spin_splitting_meV": 0, "valence_spin_splitting_coefficient_α_eV_Å": 0, "conduction_spin_splitting_meV": 0, "conduction_spin_splitting_coefficient_α_eV_Å": 0}, "ground_state": {"method": "r²SCAN", "program": "dft", "energy_above_hull_meV_per_atom": 0, "magnetic_order": "none"}, "notes_on_the_results": {"notes": ["Without the coupling, neither edge is a threefold level that lies clear of the other bands, so no split-off energy is given."]}, "run_times": {"this_property": ["r²SCAN+SOC single point with band energies (12 atoms, 84 k-points, with a search for the band edges over many further k-points): 52 s on 16 vCPUs (Intel Xeon)."]}}